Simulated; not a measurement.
{"formula": "BaCrS3", "space_group": "P6_3/mmc", "property": "electric field gradients and quadrupole couplings", "method": {"name": "r²SCAN", "program": "dft", "known_error": "In our tests on 74 crystals, none a known magnet or with a U, 83 quadrupole couplings lay typically 10% from the measured ones, but small ones can be far off, and in four salts with nearly degenerate d orbitals Fe's Mössbauer splittings were mostly 1.6 to 3 times too large."}, "notes": ["The gradients are for atoms at rest. Vzz is the tensor's principal value of largest size. A coupling is the size of eQVzz/h, for the isotope's tabulated quadrupole moment Q (Stone, IAEA, INDC(NDS)-0833, 2021).", "The remaining notes are on the crystal's structure and ground state.", "Without a U, r²SCAN can turn an insulating sulfide or selenide with moments into a metal, as r²SCAN did GaV₄S₈ in our tests, though most such metals had no gap in HSE06 either.", "r²SCAN can give a metal moments that are too large, or that the real one lacks, and can choose the wrong order."], "caution": "Some of these results are doubtful; see the notes after them.", "structure": {"cell": {"a": 6.716, "c": 5.662}, "sites": [["Ba", "2c", "1/3", "2/3", 0.25], ["Cr", "2a", 0, 0, 0], ["S", "6h", 0.8373, 0.6746, 0.25]], "relaxed_in": "r²SCAN", "starting_structure": "a guess, made by putting other elements into another crystal's structure, and relaxing or resizing it with learned potentials"}, "values": {"sites": {"Ba": {"Vzz_1e21_V_per_m2": 7.69, "asymmetry": 0.28, "isotope": "137Ba", "quadrupole_coupling_size_MHz": 43.9, "highest_NQR_line_MHz": 22.2}, "Cr": {"Vzz_1e21_V_per_m2": 2.46, "asymmetry": 0.75, "isotope": "53Cr", "quadrupole_coupling_size_MHz": 8.93, "highest_NQR_line_MHz": 4.86}, "S": {"Vzz_1e21_V_per_m2": -6.98, "asymmetry": 0.38, "Vzz_axis": "at right angles to c", "isotope": "33S", "quadrupole_coupling_size_MHz": 11.7, "highest_NQR_line_MHz": 6.0}}}, "ground_state": {"method": "r²SCAN", "program": "dft", "energy_above_hull_meV_per_atom": 93, "magnetic_order": "antiferromagnetic"}, "notes_on_the_results": {"notes": ["By Löwdin's projections, S's p orbital along the axis of Vzz holds 1.65 electrons, and the two across it 1.49 each on average. These counts move charge from anions to cations, so they compare only between sites with like neighbours, and to about 0.03 electron. In our tests an imbalance of under 0.2 electron followed the gradient poorly.", "At Ba and Cr, a coarser mesh of k-points may change the gradient by up to a quarter, or by 0.04 × 10²¹ V/m² where it is small.", "The gradients are those of the magnetic state, whose order, uneven filling of the orbitals or slight distortion can give a site a gradient or an asymmetry that the structure's symmetry forbids. Where it makes a site's atoms differ, the largest is given. Vzz runs from −6.98 to −5.84 at S and from +5.34 to +7.69 at Ba. An NQR line leaves out the hyperfine field of that order, which would split it.", "The remaining notes are on the crystal's structure and ground state.", "In its magnetic order, a distortion strains the crystal by up to 1.6% and shifts atoms by up to 0.05 Å, which is averaged out in the structure that is given."]}, "run_times": {"this_property": ["r²SCAN single point with electric field gradients, 2 runs (20 atoms, spin-polarised): 48 s (256 k-points) and 70 s (500 k-points) on 16 vCPUs (AMD EPYC).", "r²SCAN single point (20 atoms, 384 k-points, spin-polarised): 81 s on 16 vCPUs (AMD EPYC).", "Together these used 53 vCPU-minutes."]}}